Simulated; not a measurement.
{"formula": "Cu2CdSiS4", "space_group": "Pmn2_1", "property": "point defect", "of": {"defect": "In on Cd's site"}, "method": {"name": "DD-RSH-CAM supercell at one k-point, with the atoms held where r²SCAN left them after a search in PBEsol, and corrected for its size", "program": "VASP 6.6.1, with our DFT code for the band gap and the permittivities, and pydefect 0.10.1 for the correction", "known_error": "Seventeen donors' levels were 0.19 eV from measured ones on average, but the six deeper than 0.1 eV were 0.4 off and the worst 1.7."}, "notes": ["Charges from +1 to −1 were calculated, in a supercell of 64 atoms whose images lie 11.8 Å apart. There, at one mean-value k-point, away from Γ, VASP relaxed nine defect structures with PBEsol, and then, with r²SCAN, the best at each charge that the defect held. A relaxation stops, often at its first step in the second functional, once it is predicted to gain under 4 meV more in the first or 8 meV in the second, and that gain is counted. One that runs out of steps may have up to 50 meV left. The size correction (after Kumagai and Oba) uses a static permittivity of 8.5 to 9.7 by axis.", "Only the nearest neighbours are listed, so longer bonds may be left out.", "The remaining notes are on the crystal's structure and ground state.", "r²SCAN puts Cu's and Ag's filled d levels too high, so such a compound's gap is typically 0.6 to 1.1 eV too narrow, and can close."], "caution": "Some of these results are doubtful; see the notes after them.", "values": {"host_band_gap_eV": 3.0, "stable_charges": [1, 0, -1], "transition_levels": [{"charges": "+1/0", "above_valence_band_eV": 2.16, "below_conduction_band_eV": 0.84}, {"charges": "0/-1", "above_valence_band_eV": 2.26, "below_conduction_band_eV": 0.74}]}, "structure": {"cell": {"a": 7.611, "b": 6.44, "c": 6.239}, "sites": [["Cu", "4b", 0.2484, 0.1752, 0], ["Cd", "2a", 0, 0.3468, 0.4969], ["Si", "2a", 0, 0.6809, 0.9934], ["S", "2a", 0, 0.359, 0.9042], ["S", "2a", 0, 0.7086, 0.3361], ["S", "4b", 0.2238, 0.8405, 0.8653]], "relaxed_in": "r²SCAN", "starting_structure": "a calculated one from the Materials Project"}, "ground_state": {"method": "r²SCAN", "program": "our DFT code", "energy_above_hull_meV_per_atom": 0, "magnetic_order": "none"}, "notes_on_the_results": {"notes": ["VASP then ran DD-RSH-CAM on four of the defect's structures and on the perfect cell, with the atoms held. Those are the states that were stable in r²SCAN or might become so, and the hybrid hasn't tested any other charge. The valence-band top is the perfect cell's highest level, moved by r²SCAN's step from its k-point to the true top, and the gap of 3.0 eV is DD-RSH-CAM's by our DFT code. DD-RSH-CAM's share of exact exchange falls from 100% at short range to 15% at long range, which is the inverse of the crystal's electronic permittivity, and is half way between at 0.4 Å. In our tests DD-RSH-CAM gives Cu₂O its measured gap, but makes those of CuCl, CuBr and CuI 0.5 to 0.8 eV too wide.", "As the Fermi level rises through the gap, the defect's charge goes from +1 to 0, then −1. (+1/0) lies 2.16 eV above the valence-band top and 0.84 eV below the conduction-band bottom. (0/−1) lies 2.26 eV above the valence-band top and 0.74 eV below the conduction-band bottom.", "Counting from the valence-band top, the study from r²SCAN's energies, in HSE06's gap of 2.3 eV, has (+1/0) at 1.42 eV; (0/−1) unsettled at 1.97 eV. That puts (+1/0) 0.92 eV below HSE06's conduction-band bottom. That study's energy at a charge of 0 isn't plain r²SCAN's, whose self-interaction tends to spread a carrier. The trapped electron's energy is taken from its orbital, as calculated in the same structure without that carrier. Not all of that study's levels are settled.", "At a charge of +1, it has 4 S at 2.50 to 2.53 Å, where Cd had 4 S at 2.55 Å. At a charge of 0, with one unpaired electron and 45% of the atoms' spin on one In, it has 4 S at 2.66 Å, where Cd had 4 S at 2.55 Å. At a charge of −1, it has 4 S at 2.82 to 2.90 Å, where Cd had 4 S at 2.55 Å, and lies 0.3 Å off the site.", "With self-interaction taken out, the study in r²SCAN traps an electron 0.92 eV from the conduction-band bottom, at a charge of 0. Methods can differ by half an eV or more on such a carrier, even on one structure.", "The charge 0 is stable by only 0.05 eV, which is within this method's error, so it may not be stable at all."]}, "run_times": {"this_property": ["Our DFT code, r²SCAN DFPT permittivity and Born charges with their ground state (16 atoms, 72 k-points, 72-point k-mesh for the density and further k-points of its own for the field's response): 91 s on 16 vCPUs (AMD EPYC).", "Our DFT code, RPA@r²SCAN dielectric matrix at one q-point with its ground state (16 atoms, 2 k-points, 1,276 empty bands, 150 eV screening cutoff): 29 s on 16 vCPUs (AMD EPYC).", "Our DFT code, DD-RSH-CAM single point (16 atoms, 54 k-points): 1.8 min on 16 vCPUs (AMD EPYC).", "Our DFT code, DD-RSH-CAM's screened stand-in single point with band energies (16 atoms, 54 k-points, bands at 1 k-point): 2.4 min on 16 vCPUs (AMD EPYC).", "Our DFT code, r²SCAN single point (16 atoms, 36 k-points): 34 s on 4 vCPUs (Intel Xeon).", "Our DFT code, HSE06 single point with band energies (16 atoms, 54 k-points, bands at 1 k-point): 2.4 min on 16 vCPUs (Intel Xeon).", "Our DFT code, r²SCAN single point with band energies (16 atoms, 64 k-points, bands at 4 k-points): 17 s on 4 vCPUs (AMD EPYC).", "Our DFT code, r²SCAN DFPT Γ-point phonons, permittivity and Born charges with their ground state (16 atoms, 72 k-points, 72-point k-mesh for the density and further k-points of its own for the field's response): 86 s on 16 vCPUs (AMD EPYC).", "pydefect, finite-size charge corrections, 17 runs: 2 to 3 s each on 4 vCPUs (AMD EPYC), summing to 45 s.", "Its runs, timed or not, include those on the perfect crystal, and the semilocal search for the defect's structures."]}}